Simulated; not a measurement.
{"film": "amorphous Na₂Si₂O₅", "guest": "Hf", "charge": "+2", "method": "Plane-wave PAW DFT in our DFT code, at Γ, in fixed periodic cells with one added atom of the guest. Many starts were proposed by a learned potential, and r²SCAN found every structure here, with a cutoff of 330 eV, coarse grids and a held total spin. Energies are single points at those structures, with a free spin and the program's search for lower electronic states, in r²SCAN, r²SCAN+rVV10 and PBEsol at 570 eV, and in HSE06 and DD-PBE0 at 510 eV. (The cutoffs are smooth, and the program's warnings quote their upper ends, 10% higher.) Another method may prefer another site, spin or path than r²SCAN's. DD-PBE0 is PBE0 with 1/ε∞ of exact exchange, here 0.44. A full shell with a wide gap was tested for a magnetic state only in r²SCAN. There is no spin–orbit coupling, and no thermal or zero-point term. A cell's highest filled and lowest empty Kohn–Sham levels are given where they lie at the guest, shifted for its images, which can put them outside the gap.", "cells": "The film is modelled by 6 periodic cells, with no surface, which were chosen from 8 for a low energy, a wide gap and few dangling bonds. First the learned potential PET-MAD-S 1.6 quenched them from the melt at a median rate of about 70 K/ps, with springs to keep hot anions from pairing. r²SCAN, in an earlier build of our DFT code, then aged each by keeping whichever of over 100 local disturbances lowered it, and r²SCAN+rVV10 relaxed it to zero stress. This record uses 2 of them.", "check_against_measurements": "This film and charge haven't been checked. In the method's main check, which it missed, singly charged ions' barriers in SiO₂ and As₂Se₃ were about a quarter too low. Six looser comparisons were from 56% too low to 31% too high, and four disputed or doubtful measurements were missed by factors of 2 to 9.", "known_errors": "Cells' barriers scatter by a median 21% of their mean. A missed chain leaves a barrier too high, and a missed site too low. Searched twice as hard from another seed, 11 barriers under 2.8 eV moved by a mean of 7% (37% at worst). Higher ones are usually too high: 11 moved by a mean of 12% (39% at worst), mostly downwards. The RPA, at r²SCAN's structures, differed from 113 full shells' barriers by a mean of 4%, and VASP's r²SCAN from 14 barriers by 1%. In cells four times as large, 9 barriers at charge +1 moved by a mean of 1.4%, and 3 other saddles weren't found again. Real films have rarer and deeper traps, and other defects, than a few small cells do.", "film_alone": {"atoms_in_a_cell": {"Na": 24, "O": 60, "Si": 24}, "density_g_per_cm3": 2.49, "r²SCAN_permittivity_at_Γ_as_a_median_of_three_cells": {"static": 5.92, "optical": 2.27}, "gap_at_Γ_eV": {"r²SCAN": 4.28, "r²SCAN+rVV10": 4.16, "PBEsol": 3.69, "HSE06": 5.36, "DD-PBE0": 8.0}}, "definitions": "A cell's barrier is the highest top on the lowest chain of hops found that takes the guest from its lowest site to a site at least 10 Å away, and counts from the lowest site. The search, in r²SCAN, pulled the guest from the low sites in many directions, ran elastic bands between some of them, converged the saddles that mattered, and relaxed to both sides of each. The other methods were run only at the first site and r²SCAN's one or two highest tops, so they can miss their own highest. It's that atom's own barrier, with no field and no other defect. The charge is the whole cell's, and the barrier has no correction for its images. The film's strain energy is that of its atoms as they stand, with the guest taken away, over the untouched film. Its lasting change compares the last site with the first, each emptied and relaxed. Two of the film's atoms count as bonded up to 0.33 Å over their covalent radii's sum, unless both are Si, Ge, B or P and they share two or more N, O or C neighbours. A bond is listed as broken or made only if their distance also changes by over 0.5 Å, and a metal's contacts with metals, Si or Ge aren't listed.", "this_charge's_mean_energy_over_the_stablest_at_mid-gap_eV": {"r²SCAN": 0.0, "HSE06": 0.0}, "mean_barrier_eV": {"r²SCAN": 4.43, "r²SCAN+rVV10": 4.39, "PBEsol": 4.02, "HSE06": 4.47, "DD-PBE0": 4.69}, "methods_spread_percent_of_r²SCAN's": 15, "methods_agree_on_the_cells'_order": true, "rates": {"about": "log₁₀ of the rate a second of such a move, from each method's mean barrier, with an assumed prefactor of 10¹³ a second, no field, and the film and the charge unchanged. An error of 0.2 eV is 1.5 powers of ten at 400 °C.", "100 °C": {"r²SCAN": -46.8, "r²SCAN+rVV10": -46.3, "PBEsol": -41.3, "HSE06": -47.4, "DD-PBE0": -50.3, "r²SCAN's_slowest_and_fastest_cells": [-55.7, -38.0]}, "400 °C": {"r²SCAN": -20.2, "r²SCAN+rVV10": -19.9, "PBEsol": -17.1, "HSE06": -20.5, "DD-PBE0": -22.1, "r²SCAN's_slowest_and_fastest_cells": [-25.1, -15.2]}}, "by_cell": {"cell 1": {"search": "529 pulls (71 of them drawing together atoms of the film that had lost a bond) and 24 bands met 351 sites and 39 converged saddles, in 32,778 force calls, of which the last 5,140 gained little or nothing.", "barrier_eV": {"r²SCAN": 3.77, "r²SCAN+rVV10": 3.72, "PBEsol": 3.26, "HSE06": 3.78, "DD-PBE0": 4.09, "r²SCAN in VASP 6.6.1": 3.85}, "r²SCAN": {"lowest_site": {"film's_bonds_changed": {"broken": {"Na–O": 9, "Si–O": 2}, "made": {"Na–O": 6, "Si–O": 1}}, "neighbours_Å": "O 2.01, O 2.06, O 2.12, O 2.14, O 2.15, O 2.18", "guest's_Bader_charge_e": 2.7, "cell's_moment_μB": 0, "film's_strain_energy_eV": 12.37, "atoms_within_3.6_Å_of_the_guest_xyz": "O -0.29 -1.64 1.12; O 1.52 0.82 -1.12; O -0.17 -1.36 -1.61; O -1.57 0.82 -1.20; O -1.39 1.05 1.27; O 1.67 0.55 1.29; Si -2.52 1.23 0.08; Si 2.80 0.59 0.00; Na 0.68 0.17 -3.10; Na 0.20 1.76 2.73; Si -0.19 -2.95 -1.72; Si 0.36 -2.79 2.00; Na -2.68 -1.34 -1.76; O -3.54 -0.08 0.30"}, "highest_top": {"distance_from_the_lowest_site_Å": 6.4, "film's_bonds_changed_since_then": {"broken": {"Na–O": 27, "Si–O": 2}, "made": {"Na–O": 27, "Si–O": 3}}, "neighbours_Å": "O 1.84, O 1.96, O 2.03, O 2.04, O 2.37", "guest's_Bader_charge_e": 2.63, "cell's_moment_μB": 0, "film's_strain_energy_eV": 15.93, "atoms_within_3.6_Å_of_the_guest_xyz": "O -0.72 1.35 1.02; O 1.75 0.79 -0.42; O 1.16 -1.43 0.86; O -0.47 -0.17 -1.98; O -1.73 -1.38 0.84; Na 1.95 0.20 2.32; Si 1.90 1.87 -1.60; Na -1.57 0.18 2.69; Si 0.66 -0.21 -3.10; O 0.80 3.01 -1.25; Si 1.55 -2.97 0.69; Na 3.40 -0.88 -0.46; Na -2.89 1.97 0.69; O 1.71 -1.41 -2.82; O 1.57 1.15 -3.02"}, "hops": [{"top_eV": 3.28, "top_is": "the highest point of a pull or a band, as no saddle converged", "neighbours_at_the_top_Å": "O 2.00, O 2.02, O 2.07, O 2.12, O 2.12, O 2.61", "next_site_eV": 0.76, "neighbours_there_Å": "O 2.01, O 2.03, O 2.03, O 2.07, O 2.27, O 2.28", "guest_moves_Å": 3.8, "film's_largest_move_Å": 5.1, "lesser_sites_passed": 10}, {"top_eV": 2.78, "neighbours_at_the_top_Å": "O 2.01, O 2.02, O 2.06, O 2.12, O 2.15", "next_site_eV": 0.3, "neighbours_there_Å": "O 1.88, O 2.03, O 2.07, O 2.14, O 2.38, Si 3.28", "guest_moves_Å": 0.7, "film's_largest_move_Å": 2.4, "lesser_sites_passed": 5}, {"top_eV": 2.44, "top_is": "the highest point of a pull or a band, as no saddle converged", "neighbours_at_the_top_Å": "O 1.84, O 1.95, O 2.17, O 2.51, O 2.56, Si 3.27", "next_site_eV": 0.29, "neighbours_there_Å": "O 1.88, O 2.03, O 2.08, O 2.13, O 2.32, Si 3.35", "guest_moves_Å": 0.1, "film's_largest_move_Å": 0.4}, {"top_eV": 3.77, "top_is": "the highest point of a pull or a band, as no saddle converged", "neighbours_at_the_top_Å": "O 1.84, O 1.96, O 2.03, O 2.04, O 2.37", "next_site_eV": 0.56, "neighbours_there_Å": "O 1.88, O 2.00, O 2.02, O 2.05, O 2.24", "guest_moves_Å": 1.6, "film's_largest_move_Å": 2.4, "lesser_sites_passed": 1}, {"top_eV": 3.18, "neighbours_at_the_top_Å": "O 1.85, O 1.96, O 2.09, O 2.23, O 2.52", "next_site_eV": 0.81, "neighbours_there_Å": "O 1.85, O 2.05, O 2.06, O 2.09, O 2.17, O 2.85", "guest_moves_Å": 2.1, "film's_largest_move_Å": 2.7, "lesser_sites_passed": 7}, {"top_eV": 3.6, "neighbours_at_the_top_Å": "O 1.82, O 1.97, O 2.13, O 2.35, O 2.40, O 2.87", "next_site_eV": 3.23, "neighbours_there_Å": "O 1.83, O 2.06, O 2.07, O 2.08, O 2.25", "guest_moves_Å": 4.9, "film's_largest_move_Å": 6.2, "lesser_sites_passed": 8}], "film's_bonds_changed_at_the_end": {"broken": {"Na–O": 49, "Si–O": 2}, "made": {"Na–O": 52, "Si–O": 5}}, "lasting_change_in_the_film_eV": 4.0}}, "cell 2": {"search": "486 pulls (143 of them drawing together atoms of the film that had lost a bond) and 13 bands met 423 sites and 9 converged saddles, in 32,163 force calls, of which the last 2,391 gained little or nothing.", "barrier_eV": {"r²SCAN": 5.09, "r²SCAN+rVV10": 5.06, "PBEsol": 4.79, "HSE06": 5.17, "DD-PBE0": 5.3}, "r²SCAN": {"lowest_site": {"film's_bonds_changed": {"broken": {"Na–O": 38, "Si–O": 3}, "made": {"Na–O": 38, "Si–O": 2}}, "neighbours_Å": "O 2.01, O 2.02, O 2.09, O 2.09, O 2.17, O 2.22", "guest's_Bader_charge_e": 2.75, "cell's_moment_μB": 0, "film's_strain_energy_eV": 12.08, "atoms_within_3.6_Å_of_the_guest_xyz": "O 0.16 1.97 0.39; O 1.86 -0.38 0.71; O 0.83 -0.24 -1.90; O -1.35 -0.04 1.59; O -0.40 -2.14 0.05; O -2.06 0.11 -0.82; Si -2.60 -0.44 0.62; Na 1.69 -2.42 -0.99; Si 0.52 0.67 -3.21; Na 2.97 0.66 -1.34; Na -1.36 2.93 -1.07; Si 2.66 -0.69 2.07; O -0.32 1.95 -2.89; Si -1.71 -3.11 0.16; Si 0.84 3.36 0.93"}, "highest_top": {"distance_from_the_lowest_site_Å": 7.2, "film's_bonds_changed_since_then": {"broken": {"Na–O": 32}, "made": {"Na–O": 33}}, "neighbours_Å": "O 1.97, O 2.01, O 2.02, O 2.18, O 2.24, O 2.36", "guest's_Bader_charge_e": 2.71, "cell's_moment_μB": 0, "film's_strain_energy_eV": 13.4, "atoms_within_3.6_Å_of_the_guest_xyz": "O 1.36 1.25 0.68; O 1.39 -1.36 -0.49; O -1.13 -1.46 0.81; O -0.99 1.08 1.62; O -0.35 -0.86 -2.04; O -1.54 1.15 -1.37; Si 1.17 -1.69 -2.07; Si -1.15 0.33 -2.78; Na -0.14 3.10 0.12; Na -2.91 0.09 1.19; Na 2.80 1.05 -1.16; O 1.02 2.63 -1.89; Si -1.64 -2.03 2.24; Si -1.09 0.78 3.20; Si 2.21 2.35 1.53; Na -1.97 -2.85 -0.91"}, "hops": [{"top_eV": 3.75, "top_is": "the highest point of a pull or a band, as no saddle converged", "neighbours_at_the_top_Å": "O 1.97, O 2.09, O 2.12, O 2.14, O 2.18, O 2.26", "next_site_eV": 0.64, "neighbours_there_Å": "O 1.99, O 2.09, O 2.10, O 2.19, O 2.21, O 2.29, O 2.96", "guest_moves_Å": 0.5, "film's_largest_move_Å": 1.9}, {"top_eV": 4.04, "neighbours_at_the_top_Å": "O 2.00, O 2.03, O 2.06, O 2.16, O 2.30, O 2.73, O 2.84", "next_site_eV": 1.86, "neighbours_there_Å": "O 1.95, O 2.00, O 2.01, O 2.08, O 2.29", "guest_moves_Å": 5.9, "film's_largest_move_Å": 4.7, "lesser_sites_passed": 5}, {"top_eV": 3.93, "top_is": "the highest point of a pull or a band, as no saddle converged", "neighbours_at_the_top_Å": "O 1.98, O 2.00, O 2.05, O 2.12, O 2.17", "next_site_eV": 1.5, "neighbours_there_Å": "O 1.96, O 1.99, O 2.00, O 2.09, O 2.22", "guest_moves_Å": 0.0, "film's_largest_move_Å": 1.8, "lesser_sites_passed": 1}, {"top_eV": 3.53, "top_is": "the highest point of a pull or a band, as no saddle converged", "neighbours_at_the_top_Å": "O 1.97, O 2.00, O 2.02, O 2.09, O 2.20, O 2.85", "next_site_eV": 1.58, "neighbours_there_Å": "O 1.94, O 1.99, O 2.00, O 2.10, O 2.23", "guest_moves_Å": 0.0, "film's_largest_move_Å": 0.9, "lesser_sites_passed": 1}, {"top_eV": 5.09, "top_is": "the highest point of a pull or a band, as no saddle converged", "neighbours_at_the_top_Å": "O 1.97, O 2.01, O 2.02, O 2.18, O 2.24, O 2.36", "next_site_eV": 0.9, "neighbours_there_Å": "O 2.03, O 2.05, O 2.05, O 2.09, O 2.11, O 2.47", "guest_moves_Å": 0.3, "film's_largest_move_Å": 3.5}, {"top_eV": 5.06, "top_is": "the highest point of a pull or a band, as no saddle converged", "neighbours_at_the_top_Å": "O 1.96, O 1.97, O 2.13, O 2.14, O 2.23, O 2.72", "next_site_eV": 2.92, "neighbours_there_Å": "O 1.97, O 2.01, O 2.04, O 2.09, O 2.13", "guest_moves_Å": 5.2, "film's_largest_move_Å": 4.0, "lesser_sites_passed": 6}], "film's_bonds_changed_at_the_end": {"broken": {"Na–O": 53}, "made": {"Na–O": 48}}, "lasting_change_in_the_film_eV": 0.82}}}, "doubts": ["Some of these results are doubtful; see the notes after them."], "notes_on_the_results": {"doubts": ["The highest top in cell 1 is the highest point of a pull or a band, as no saddle converged, so it's rough.", "In cell 1 the guest leaves the film damaged, so a lower way probably exists, which may be a collective one.", "The highest top in cell 2 is the highest point of a pull or a band, as no saddle converged, so it's rough.", "In cell 2 the guest leaves the film damaged, so a lower way probably exists, which may be a collective one.", "In the single step over the highest top in cell 2, one of the film's atoms moves 3.5 Å, and the guest only 0.2 Å. That may be what frees the guest, or a lower chain may avoid it."]}, "run_times": ["further relaxations at one charge, in r²SCAN at the searches' cutoff, in our DFT code, 2 runs (109 atoms): 84 to 88 s each on one H100.", "a stretch of the search for hops, in r²SCAN at the searches' cutoff, in our DFT code, 4 runs (109 atoms): 327 to 3,288 s each on one H100.", "searches for saddles and their ends with a learned potential, and not DFT, 4 runs (109 atoms): 1,006 to 1,156 s each on one shared H100.", "single points in r²SCAN, with the search for lower states, in our DFT code, 8 runs (108 to 109 atoms): 157 to 948 s each on 8 vCPUs (AMD EPYC 9755).", "single points in r²SCAN, then r²SCAN+rVV10, then PBEsol, with the search for lower states, in our DFT code, 6 runs (109 atoms): 229 to 357 s each on 8 vCPUs (AMD EPYC 9755).", "single points in HSE06, then DD-PBE0, with the search for lower states, in our DFT code, 6 runs (109 atoms): 29 to 46 s each on one H100.", "relaxations of the film with the guest taken out, in r²SCAN at the searches' cutoff, in our DFT code, 2 runs (108 atoms): 713 to 741 s each on 4 vCPUs (AMD EPYC 9755)."]}